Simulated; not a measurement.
{"formula": "CaRhIrP2", "space_group": "P3_221", "property": "spin–orbit splittings at the band edges", "method": {"name": "r²SCAN with spin–orbit coupling", "program": "dft", "known_error": "In our tests on 11 semiconductors with no atom heavier than tellurium, r²SCAN's split-off energies were typically 5% under the measured ones (in Carrier and Wei, arXiv:cond-mat/0403409), while its gaps are usually too narrow, and its spin splittings have had only one test against measurement (Sakano et al., arXiv:1205.3005)."}, "notes": ["The bands, and so the gap, were made self-consistent with spin–orbit coupling, with no atom moved.", "Coordinates of k are in the reciprocal axes of the conventional cell."], "caution": "Some of these results are doubtful; see the notes after them.", "structure": {"cell": {"a": 6.625, "c": 6.993}, "sites": [["Ca", "3a", 0.3963, 0, "2/3"], ["Rh", "3a", 0.8661, 0, "2/3"], ["Ir", "3b", 0.4814, 0, "1/6"], ["P", "6c", 0.1146, 0.7758, 0.0419]], "relaxed_in": "r²SCAN", "starting_structure": "a calculated one, made by putting other elements into a structure from the Materials Project or the Crystallography Open Database and relaxing it with the learned potential PET-OMat"}, "values": {"r²SCAN_gap_without_the_coupling_eV": 0.39, "r²SCAN_gap_with_the_coupling_eV": 0.32, "valence_top_at": "near k = (0.19, 0, 0.17)", "conduction_bottom_at": "near k = (0, 0, 0.06)", "valence_spin_splitting_meV": 100, "conduction_spin_splitting_meV": 83, "conduction_spin_splitting_coefficient_α_eV_Å": 0.91}, "ground_state": {"method": "r²SCAN", "program": "dft", "energy_above_hull_meV_per_atom": 0, "magnetic_order": "none"}, "notes_on_the_results": {"notes": ["r²SCAN's gap with the coupling, 0.32 eV, is well under HSE06's with spin–orbit coupling, 0.55, which can make the spin splittings many times too large.", "Without the coupling, neither edge is a threefold level that lies clear of the other bands, so no split-off energy is given.", "Spins at the valence edge: the band's two branches lie 101 meV apart. The edge is a valley away from the k-points at which time reversal makes them meet, so it has no linear coefficient. Of such points the band comes nearest to the edge at Γ, 108 meV lower, near which its branches part by 2αk, with α of 0.65 eV Å along [0 0 1] and 0.08 across it.", "Spins at the conduction edge: the band's two branches lie 83 meV apart. The edge lies 0.056 Å⁻¹ from Γ, where time reversal makes them meet, and 29 meV lower than the band there. Near Γ they part by 2αk, with a linear coefficient α of 0.91 eV Å along [0 0 1] and 0.35 across it. The spins point towards the point or away from it, in a radial pattern. Their component along any one axis makes up at most 89% of their squared length, with each direction of k weighted by its splitting squared. But the spin–orbit field that splits the branches keeps less to one axis than the spins do, since they follow it more fully along some axes than along others. The field's share, which is the largest α² over the sum of α² along α's three principal axes, is 78%, and counts as the overall share. Rashba's pattern makes up 0% of the spins' squared length, with the same weights.", "The remaining notes are on the crystal's structure and ground state.", "In r²SCAN, a gap as narrow as this crystal's is often half the real one, or less."]}, "run_times": {"this_property": ["r²SCAN+SOC single point with band energies (15 atoms, 4×4×4 k-mesh, with a search for the band edges over many further k-points): 40 s on 16 vCPUs (AMD EPYC)."]}}